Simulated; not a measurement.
{"formula": "Pr4Bi3", "space_group": "I-43d", "property": "surface energy and work function", "of": {"face": "(1 1 0)", "termination": "half a plane of Pr, with Bi at 0.86 Å beneath it as cut"}, "method": {"name": "r²SCAN+rVV10 on a slab", "program": "our DFT code", "known_error": "In our r²SCAN tests on four faces of Fe and Ni, work functions were 0.25 to 1.0 eV too low, and Fe's mean surface energy matched measurement; other magnets' are untested."}, "notes": ["The slab was started in the crystal's magnetic order, and no other was tried at the face.", "The surface stress is rough: in our test on one face of a metal, it went from 0.8 to 1.9 N/m with the mesh and the thickness.", "The cut leaves half of one plane on each side, and a face that ends in a whole plane can have very different values.", "The cut breaks 18.0 Pr–Bi (3.24 to 3.50 Å) and 3.0 Pr–Pr (3.75 Å) bonds per nm², for the two new faces together.", "The slab is bare and stoichiometric. A learned potential (PET-OMat) chose its cut and starting positions, from which r²SCAN+rVV10 relaxed it. A reconstruction may have been missed, and no other thickness was tried.", "The values leave out spin–orbit coupling.", "The remaining notes are on the crystal's structure and ground state.", "Pr is calculated as trivalent, with its 4f electrons held in the core, so their moment and levels are left out. Its PAW file is pslibrary's, regenerated with an added f projector that was set by agreement with VASP.", "The ground state's values with spin–orbit coupling are our DFT code's without it, plus the changes that VASP finds in r²SCAN, since our DFT code can't add it with our PAW files that hold 4f electrons in the core."], "caution": "The crystal's structure or ground state is in some doubt; see the notes after the results.", "structure": {"cell": {"a": 9.72}, "sites": [["Pr", "16c", 0.0708, 0.0708, 0.0708], ["Bi", "12a", 0.375, 0, 0.25]], "relaxed_in": "r²SCAN+rVV10", "starting_structure": "a calculated one from the Materials Project", "slab": {"atoms": 28, "thickness_A": 13.7, "surface_cell": {"a": 8.42, "b": 8.42, "gamma": 109.5}}}, "values": {"surface_energy_J_per_m2": 1.07, "work_function_eV": 2.84, "tensile_surface_stress_averaged_over_directions_N_per_m": 0.4, "outer_atoms_move_out_from_slab_middle_A": {"Pr": -0.34}}, "ground_state": {"method": "r²SCAN+rVV10", "program": "our DFT code", "energy_above_hull_meV_per_atom": 23, "magnetic_order_without_4f_moments": "ferromagnetic"}, "notes_on_the_results": {"notes": ["Another cut of this face gives 1.0 J/m², as the mean of its two sides.", "The remaining notes are on the crystal's structure and ground state.", "DFT often gives a metal weak moments, outside its 4f shells, that the real one lacks, so this one's may not be real. In the real crystal, ordered 4f spins can induce such weak moments, and set their order."]}, "run_times": {"this_property": ["The learned potential PET-OMat, first guess at the structure, which DFT may not use (14 atoms): 11 s on 4 vCPUs (Intel Xeon).", "The learned potential PET-OMat, screening and relaxations of candidate slabs, 3 runs (at most 96 atoms): from 50 s (1 face) to 1.9 min (8 faces) on 16 vCPUs (AMD EPYC), summing to 3.9 min.", "Our DFT code, r²SCAN+rVV10 relaxation in a fixed cell, 5 runs (spin-polarised, cell with vacuum): from 3.3 min (28 atoms, 25 k-points, 6 steps) to 19 min (42 atoms, 16 k-points, 5 steps) on 16 vCPUs, summing to 41 min.", "Our DFT code, r²SCAN+rVV10 relaxation in a fixed cell, 3 runs (spin-polarised, cell with vacuum): from 7.1 min (84 atoms, 8 k-points, 6 steps) to 22 min (84 atoms, 9 k-points, 6 steps) on 32 vCPUs, summing to 38 min.", "Our DFT code, r²SCAN+rVV10 single point, 13 runs (spin-polarised): from 2.7 min (14 atoms, 504 k-points) to 17 min (42 atoms, 36 k-points, cell with vacuum) on 16 vCPUs, summing to 1.8 h.", "Our DFT code, r²SCAN+rVV10 single point, 3 runs (84 atoms, spin-polarised, cell with vacuum): from 6.3 min (18 k-points) to 11 min (16 k-points) on 32 vCPUs, summing to 23 min.", "Together these used 74 vCPU-hours.", "These runs were for 8 cuts of its faces together."]}}